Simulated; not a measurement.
{"formula": "Na6Si3OS8", "space_group": "P2_1/c", "property": "the gap and the moments in a hybrid functional", "method": {"name": "a hybrid functional, starting from the crystal as relaxed in r²SCAN", "program": "dft", "settings": {"hybrid": "PBE0"}, "run_in": "PBE0", "as_run": ["The DFT code calculated the crystal as relaxed in r²SCAN, with no atom moved, in PBE0, which has 25% exact exchange at every range, with the rest of exchange and correlation from PBE."], "in_general": "Bands and any moments are made self-consistent in the hybrid from the ground state's magnetic order, with atoms held and without spin–orbit coupling. The less a crystal screens, the more exact exchange it needs. In our tests against 125 nonmagnetic solids' measured gaps, HSE06 was mostly nearer where PBE0 gave under 5 eV, which averaged 0.5 too wide. PBE0 was nearer above. Beyond 6.5 eV both fell short. The DFT code gives the levels and the moments, and our own scripts find the band edges among them."}, "notes": ["The DFT code calculated the crystal as relaxed in r²SCAN, with no atom moved, in PBE0, which has 25% exact exchange at every range, with the rest of exchange and correlation from PBE."], "values": {"band_gap_by_PBE0_in_eV": 5.3}, "structure": {"cell": {"a": 6.798, "b": 14.33, "c": 17.489, "beta": 112.23}, "sites": [["Na", "4e", 0.0105, 0.0744, 0.0888], ["Na", "4e", 0.0712, 0.6521, 0.8626], ["Na", "4e", 0.1024, 0.1861, 0.3256], ["Na", "4e", 0.2739, 0.0622, 0.5277], ["Na", "4e", 0.3485, 0.5011, 0.2919], ["Na", "4e", 0.4592, 0.1726, 0.9869], ["Si", "4e", 0.1911, 0.6462, 0.6509], ["Si", "4e", 0.3043, 0.643, 0.1246], ["Si", "4e", 0.4884, 0.2321, 0.1754], ["O", "4e", 0.1874, 0.7417, 0.1295], ["S", "4e", 0.0869, 0.5381, 0.1229], ["S", "4e", 0.1026, 0.1164, 0.843], ["S", "4e", 0.2092, 0.2464, 0.072], ["S", "4e", 0.2464, 0.6757, 0.3417], ["S", "4e", 0.2863, 0.5622, 0.574], ["S", "4e", 0.4116, 0.141, 0.2603], ["S", "4e", 0.4179, 0.6357, 0.0301], ["S", "4e", 0.4365, 0.6289, 0.775]], "relaxed_in": "r²SCAN", "starting_structure": "a measured one from the Crystallography Open Database"}, "notes_on_the_results": {"notes": ["Band gap (PBE0): 5.30 eV, indirect, from the zone-boundary point k = (0.5, 0, 0) to Γ. The least direct gap is 5.39 eV, at Γ. r²SCAN's own gap is 4.09 eV, and its least direct gap is 4.17 eV. Here k is in the reciprocal axes of the conventional cell."]}, "run_times": {"this_calculation": ["PBE0 single point with band energies (72 atoms, 4 k-points, bands at 7 k-points): 3.3 min on 32 vCPUs (AMD EPYC)."]}}